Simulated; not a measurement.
{"formula": "Ba9Bi3N2", "space_group": "P-3m1", "property": "plasma frequency and Fermi velocity", "method": {"name": "r²SCAN+rVV10", "program": "The DFT code and BoltzTraP2 26.3.1", "known_error": "In our tests on 28 metals, its plasma frequencies missed the measured ones by 13% in the median and were mostly too high, most of all in the magnets Fe and FeSn, at 1.7 and 2.6 times the measured."}, "notes": ["BoltzTraP2 interpolated the bands from 394 irreducible k-points. The sums over the Fermi surface are at 300 K, without spin–orbit coupling. The plasma frequency is Drude's, unscreened. All electrons are taken to have one mean free path λ, which isn't calculated. Correlations that make electrons heavier are left out.", "These are the figures of the magnetic order that is given, and can change much with that order.", "The remaining notes are on the crystal's structure and ground state.", "r²SCAN+rVV10 can give a metal moments that are too large, or that the real one lacks, and can choose the wrong order."], "values": {"plasma_frequency_eV": 2.57, "rms_fermi_velocity_1e5_m_per_s": 4.23, "resistivity_times_mean_free_path_1e-16_ohm_m2": 32.7, "lowest_plasma_frequency_eV": 2.36, "highest_plasma_frequency_eV": 2.66, "resistivity_times_mean_free_path_along_best_axis_1e-16_ohm_m2": 29.9, "resistivity_times_mean_free_path_along_worst_axis_1e-16_ohm_m2": 40.5, "spin_polarisation_of_current_percent": -2}, "structure": {"cell": {"a": 7.779, "c": 9.558}, "sites": [["Ba", "3e", 0.5, 0, 0], ["Ba", "6i", 0.1722, 0.8278, 0.3241], ["Bi", "1a", 0, 0, 0], ["Bi", "2d", "1/3", "2/3", 0.6662], ["N", "2d", "1/3", "2/3", 0.181]], "relaxed_in": "r²SCAN+rVV10", "starting_structure": "a calculated one from the Alexandria database"}, "ground_state": {"method": "r²SCAN+rVV10", "program": "dft", "energy_above_hull_meV_per_atom": 57, "magnetic_order": "ferromagnetic"}, "notes_on_the_results": {"notes": ["The plasma frequency is 2.66 eV in the ab plane and 2.36 along c, with a root mean square of 2.57.", "The resistivity times λ is 29.9 × 10⁻¹⁶ Ω m² in the ab plane and 40.5 along c, with a harmonic mean of 32.7.", "The mean plasma frequency is 1.79 eV for the majority spin and 1.83 eV for the minority spin, which add in squares. In these sums the two spins have 0.26 and 0.24 states per eV and atom, with root-mean-square velocities of 4.13 and 4.34 × 10⁵ m/s. With one relaxation time, the current's spin polarisation is 2%, in favour of the minority spin."]}, "run_times": {"this_property": ["r²SCAN+rVV10 single point with band energies, 7 runs (14 atoms, 243 k-points, spin-polarised): from 36 s (bands at 24 k-points) to 83 s (bands at 320 k-points) on 16 vCPUs (AMD EPYC), summing to 7.2 min.", "BoltzTraP2, band interpolation and Boltzmann transport, 4 runs (14 atoms, 16 bands): from 3 s (24 irreducible k-points) to 5 s (394 irreducible k-points) on 4 vCPUs (Intel Xeon), summing to 15 s.", "Together these used 1.9 vCPU-hours."]}}